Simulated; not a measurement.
{"material": "amorphous B₃₈Si₃₇Ca₂₅ oxide", "family": "silicate glasses and oxynitrides", "design": {"base": "Si", "second": "Ca", "second_percent": 25, "third": "B", "third_percent": 38, "fourth": null, "fourth_percent": 0, "nitrogen": 0}, "nominal_atomic_percent": {"B": 14.84, "Ca": 9.77, "O": 60.94, "Si": 14.45}, "method": "One cell of this glass, which learned potentials quenched from the melt and DFT then relaxed. One cell's values scatter about the glass's. Springs kept the hot anions from pairing. So fast a quench leaves more disorder than a real glass has, and the composition may really crystallise or unmix. VASP then calculated the cells in r²SCAN+rVV10 at one k-point, without spin. A cell counts as relaxed if no force is over 0.15 eV/Å. A learned potential proposes how the ions follow a strain or a field, and directions in which it slides are pinned. That can leave one cell's modulus a fifth too high. The moduli are Voigt's averages, an upper bound. Neighbours are counted within 1.32 times the cation's usual distance to its three nearest anions, and their means are over the cations. The mean bond length averages each kind of bond's median. The formation energy is from the elements' crystals and molecules, whose runs had their own cutoff and k-meshes, with no correction. The electrons' responses are plain r²SCAN's. The spectrum is of independent electrons on a finer mesh, with the empty bands raised by HSE06's shift. Tauc's line is fitted where α is 30,000 to 200,000 per cm, and no gap is given where it ends well below the cells' lowest transitions. The index is at 633 nm, from ε∞ in a finite field, with that spectrum's dispersion.", "check_against_measurements": {"summary": "Against measurements on dense films and bulk glasses of oxides and oxynitrides, this method's mean error, and its root-mean-square error in a change, were: density 1% low and 5% (45 cases); Young's modulus 18% low and 21% (29 cases); index 1% high and 3% (34 cases); dielectric constant κ 3% low and 37% (76 cases); Tauc gap 13% low and 23% (31 cases, and 1 with no value). Over amorphous materials of all sorts, they were 1% high and 2% for 50 bond lengths, and 1% high and 13% for 53 coordination numbers. No formation energy or thermal conductivity was compared.", "properties": {"density": {"bar": "met", "least_change_taken_as_resolved": "12%"}, "Young's modulus": {"bar": "missed, with an error in a change of 21% (23% among films), against a bar of 11% and 64% for predicting no change", "least_change_taken_as_resolved": "26%"}, "refractive index": {"bar": "missed, with an error in a change of 4.1% among films, against a bar of 3.5% and 19% for predicting no change", "least_change_taken_as_resolved": "7%"}, "dielectric constant κ": {"bar": "missed, with an error in a change of 37% (45% among films), against a bar of 15% and 90% for predicting no change", "least_change_taken_as_resolved": "57%"}, "Tauc gap": {"bar": "missed, with an error in a change of 23%, against a bar of 9% and 39% for predicting no change", "least_change_taken_as_resolved": "26%"}, "mean bond length": {"bar": "missed, with an error in a change of 2.7% among films, against a bar of 2% and 22% for predicting no change", "least_change_taken_as_resolved": "4%"}, "mean coordination number": {"bar": "missed, with an error in a change of 13% (15% among films), against a bar of 10% and 69% for predicting no change", "least_change_taken_as_resolved": "17%"}}}, "atoms_in_the_cell": {"B": 16, "Ca": 9, "O": 63, "Si": 15}, "density_g_per_cm3": 2.262, "youngs_modulus_gpa": 44.911, "mean_coordination": 4.125, "mean_bond_length_angstrom": 1.793, "formation_energy_ev_per_atom": -2.891, "static_dielectric_constant": 5.161, "refractive_index": 1.518, "tauc_gap_ev": 6.673, "bulk_modulus_gpa": 24.294, "shear_modulus_gpa": 18.84, "electronic_dielectric_constant": 2.275, "hse06_gap_between_levels_at_gamma_ev": 5.669, "failures": [], "structure_from_the_learned_potential": {"cubic_cell_side_angstrom": 11.233, "positions_angstrom": {"B": [[0.676, 4.149, 10.54], [8.443, 10.566, 10.484], [11.027, 0.825, 1.703], [6.837, 4.398, 10.408], [2.275, 3.539, 4.315], [7.798, 4.329, 1.273], [9.914, 4.814, 6.797], [6.428, 6.239, 8.7], [5.808, 10.589, 6.888], [0.105, 2.797, 6.673], [4.13, 0.298, 10.687], [4.168, 8.89, 7.478], [6.287, 10.869, 0.723], [5.007, 8.679, 1.001], [2.804, 3.254, 11.203], [7.275, 10.121, 4.956]], "Ca": [[7.429, 9.132, 2.579], [4.947, 4.259, 1.247], [4.072, 1.247, 2.557], [0.546, 0.061, 7.707], [8.168, 1.12, 2.461], [7.539, 6.852, 5.183], [6.797, 1.418, 9.466], [8.727, 1.1, 5.79], [7.136, 4.386, 6.861]], "O": [[1.798, 6.678, 5.185], [10.305, 10.767, 1.78], [0.022, 6.385, 3.22], [1.075, 9.086, 6.086], [10.516, 8.182, 1.494], [9.36, 4.433, 8.071], [8.947, 2.568, 9.948], [4.153, 8.07, 0.132], [10.714, 8.833, 4.051], [10.645, 4.17, 11.015], [3.45, 4.367, 10.581], [8.684, 3.265, 1.274], [10.497, 2.088, 7.751], [7.61, 2.536, 4.2], [9.161, 5.576, 6.034], [8.701, 7.358, 3.21], [3.319, 10.904, 0.368], [2.621, 6.871, 2.708], [3.642, 1.011, 9.632], [2.713, 11.096, 7.455], [3.253, 8.011, 6.982], [10.465, 1.528, 0.556], [6.125, 9.334, 0.631], [5.464, 0.211, 10.858], [10.255, 10.605, 6.162], [6.911, 10.849, 6.135], [7.877, 2.345, 7.599], [1.117, 5.179, 9.77], [11.1, 4.183, 6.486], [3.468, 2.613, 0.912], [10.981, 2.056, 5.431], [2.974, 3.852, 5.435], [1.244, 0.612, 1.592], [6.819, 8.901, 4.703], [5.416, 0.282, 7.833], [6.724, 4.914, 9.126], [2.255, 9.446, 2.119], [5.157, 3.074, 3.179], [6.209, 3.285, 10.787], [8.28, 11.029, 9.276], [9.38, 9.571, 10.803], [1.829, 4.523, 3.49], [3.997, 2.291, 7.365], [6.596, 6.541, 7.433], [6.017, 0.141, 1.999], [8.098, 10.804, 4.105], [2.001, 2.208, 3.99], [7.717, 11.098, 0.386], [4.725, 8.524, 2.349], [7.59, 5.095, 0.136], [2.952, 4.594, 7.928], [1.451, 2.472, 7.097], [4.322, 9.001, 8.843], [3.162, 8.781, 4.447], [10.743, 1.575, 2.927], [3.215, 6.711, 9.426], [5.029, 9.51, 6.634], [6.376, 4.858, 4.85], [7.035, 4.545, 2.363], [0.895, 11.094, 4.412], [5.849, 7.002, 9.707], [1.481, 3.078, 10.871], [0.765, 9.826, 11.21]], "Si": [[0.003, 9.9, 5.127], [3.185, 8.388, 2.888], [9.759, 2.864, 0.103], [1.865, 10.506, 0.963], [2.321, 8.136, 5.684], [2.694, 5.216, 9.381], [0.544, 1.428, 4.17], [3.845, 0.79, 8.016], [10.245, 7.653, 3.02], [10.52, 9.575, 0.692], [6.55, 3.678, 3.785], [2.815, 3.315, 6.953], [1.531, 6.11, 3.684], [9.204, 2.851, 8.363], [4.414, 7.711, 9.804]]}}, "structure_relaxed_by_dft": {"cubic_cell_side_angstrom": 11.295, "positions_angstrom": {"B": [[0.702, 4.147, 10.632], [8.422, 10.631, 10.608], [11.101, 0.834, 1.702], [6.924, 4.423, 10.446], [2.256, 3.594, 4.354], [7.877, 4.313, 1.266], [9.967, 4.807, 6.823], [6.484, 6.256, 8.726], [5.855, 10.638, 6.935], [0.094, 2.795, 6.691], [4.165, 0.351, 10.762], [4.183, 8.944, 7.539], [6.289, 10.968, 0.789], [5.002, 8.732, 1.003], [2.85, 3.238, 11.28], [7.3, 10.172, 4.973]], "Ca": [[7.422, 9.185, 2.589], [5.008, 4.243, 1.217], [4.108, 1.288, 2.625], [0.602, 0.071, 7.651], [8.231, 1.117, 2.482], [7.584, 6.901, 5.233], [6.774, 1.449, 9.49], [8.755, 1.101, 5.801], [7.199, 4.397, 6.878]], "O": [[1.778, 6.764, 5.219], [10.371, 10.845, 1.81], [0.0, 6.453, 3.246], [1.094, 9.206, 6.086], [10.53, 8.249, 1.505], [9.414, 4.405, 8.097], [9.006, 2.537, 9.983], [4.201, 8.07, 0.121], [10.811, 8.908, 4.039], [10.711, 4.139, 11.051], [3.493, 4.351, 10.644], [8.745, 3.233, 1.253], [10.541, 2.072, 7.758], [7.641, 2.541, 4.213], [9.186, 5.542, 6.057], [8.741, 7.444, 3.265], [3.307, 10.966, 0.294], [2.589, 6.948, 2.732], [3.74, 1.073, 9.674], [2.771, 11.13, 7.529], [3.245, 8.096, 7.024], [10.547, 1.506, 0.525], [6.09, 9.439, 0.647], [5.495, 0.303, 11.001], [10.302, 10.683, 6.147], [6.953, 10.9, 6.166], [7.915, 2.331, 7.633], [1.161, 5.185, 9.88], [11.171, 4.191, 6.532], [3.54, 2.583, 0.907], [11.027, 2.08, 5.438], [2.964, 3.875, 5.482], [1.262, 0.626, 1.604], [6.834, 8.954, 4.714], [5.456, 0.292, 7.859], [6.828, 4.943, 9.165], [2.304, 9.54, 2.136], [5.19, 3.129, 3.192], [6.268, 3.315, 10.817], [8.143, 11.052, 9.404], [9.431, 9.696, 10.884], [1.812, 4.597, 3.551], [4.004, 2.281, 7.365], [6.627, 6.544, 7.448], [6.015, 0.153, 2.08], [8.117, 10.862, 4.115], [1.982, 2.267, 4.003], [7.744, 11.135, 0.497], [4.729, 8.546, 2.354], [7.688, 5.085, 0.126], [2.934, 4.554, 8.003], [1.445, 2.446, 7.114], [4.346, 9.022, 8.909], [3.186, 8.833, 4.475], [10.799, 1.609, 2.917], [3.288, 6.692, 9.46], [5.08, 9.551, 6.712], [6.462, 4.894, 4.855], [7.1, 4.528, 2.349], [0.892, 11.2, 4.418], [5.901, 7.015, 9.739], [1.512, 3.084, 10.994], [0.765, 9.882, 0.017]], "Si": [[0.005, 9.987, 5.116], [3.193, 8.449, 2.912], [9.82, 2.834, 0.078], [1.886, 10.581, 0.967], [2.325, 8.217, 5.716], [2.73, 5.209, 9.453], [0.533, 1.472, 4.165], [3.888, 0.799, 8.062], [10.287, 7.724, 3.037], [10.57, 9.652, 0.713], [6.601, 3.705, 3.791], [2.81, 3.307, 6.99], [1.511, 6.185, 3.719], [9.248, 2.824, 8.397], [4.461, 7.72, 9.852]]}}, "run_times": ["melt and quench on the learned potential PET-MAD-S 1.6 (with VASP's single points, to correct its pressure), 6 runs (97 to 103 atoms): 6,188 to 9,805 s each on 4 vCPUs (AMD EPYC).", "r²SCAN+rVV10 relaxation in VASP, 6 runs (97 to 103 atoms): 448 to 2,725 s each on 16 vCPUs (AMD EPYC, Intel Xeon).", "r²SCAN response to a field in VASP, 4 runs (97 to 103 atoms): 1,058 to 2,445 s each on 16 vCPUs (AMD EPYC, Intel Xeon).", "r²SCAN response to a field in VASP (again, by damped steps, as the Born charges had missed their sum rule), 2 runs (97 to 103 atoms): 1,399 to 3,211 s each on 16 vCPUs (AMD EPYC, Intel Xeon).", "r²SCAN+rVV10 force constants in VASP, 4 runs (97 to 103 atoms): 589 to 1,004 s each on 16 vCPUs (AMD EPYC, Intel Xeon).", "r²SCAN+rVV10 elastic constants in VASP, 6 runs (97 to 103 atoms): 823 to 3,252 s each on 16 vCPUs (AMD EPYC, Intel Xeon).", "HSE06 levels in VASP, 4 runs (97 to 103 atoms): 188 to 226 s each on 16 vCPUs (AMD EPYC).", "r²SCAN optical spectrum in VASP, 4 runs (97 to 103 atoms): 403 to 897 s each on 16 vCPUs (AMD EPYC, Intel Xeon)."]}